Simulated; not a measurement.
{"formula": "F", "space_group": "Cmce", "property": "refractive index and optical absorption", "method": {"name": "r²SCAN+rVV10 by independent particles, moved to HSE06's gap, without excitons, local fields, phonons or spin–orbit coupling", "program": "dft", "known_error": "In our tests on three crystals of molecules or rare-gas atoms the refractive index was 6 to 9% too high, partly because their relaxed cells are denser than the measured ones."}, "notes": ["The onsets rest on HSE06's gap, which is too narrow in such crystals, and leave out excitons, which lower a real edge and so take back much of that error, or reverse it. In our two tests, that gap lay 0.3 and 0.4 eV above the measured edge of absorption.", "The remaining notes are on the crystal's structure and ground state.", "In a crystal of molecules, the gap in r²SCAN+rVV10 was typically 35 to 45% narrower than by G₀W₀ in our tests."], "values": {"refractive_index_at_long_wavelengths": 1.39, "electronic_permittivity": 1.94, "refractive_index_at_589_nm": 1.4, "refractive_index_at_589_nm_by_polarisation": {"along a": 1.24, "along b": 1.35, "along c": 1.6}, "birefringence_at_long_wavelengths": 0.348, "birefringence_at_589_nm": 0.362, "abbe_number": 62, "onset_of_direct_absorption_at_1_per_μm_eV": 6.29, "onset_above_band_gap_eV": 0.1, "onset_of_direct_absorption_at_10_per_μm_eV": 6.66, "direct_absorption_at_589_nm_per_μm": 0, "efficiency_of_an_ideal_solar_cell_0.5_μm_thick_by_direct_absorption_percent": 0.0}, "structure": {"cell": {"a": 4.928, "b": 3.247, "c": 6.503}, "sites": [["F", "8f", 0, 0.0958, 0.0965]], "relaxed_in": "r²SCAN+rVV10", "starting_structure": "a measured one from the Crystallography Open Database"}, "ground_state": {"method": "r²SCAN+rVV10", "program": "dft", "energy_above_hull_meV_per_atom": 0, "magnetic_order": "none"}, "notes_on_the_results": {"notes": ["Every transition is moved up by 2.37 eV, which makes the least direct gap 6.19 eV, as in HSE06. That is also its band gap.", "The transition across r²SCAN+rVV10's least direct gap, at Γ, is weak: its Kane energy 2|p|²/m is 0.06 eV, as a mean over polarisations (0.18 along a, 0.00 along b and 0.00 along c). That is summed over the 2 transitions within about 0.03 eV of the lowest. No transition at that point up to 3.0 eV higher has a mean Kane energy of 1 eV.", "Some polarisation reaches 1 per μm at 6.21 eV, and at 6.50 eV all of them do, a spread of 0.29 eV. By axis, it is first reached at 6.21 eV along a, 6.34 eV along b and 6.50 eV along c.", "Up to 13 eV, the mean ε₂, smoothed by 0.1 eV, has peaks of 1.6 at 7.3 eV and 0.63 at 11.2 eV.", "The remaining notes are on the crystal's structure and ground state.", "Its volume ends 19% smaller than in the measured structure from which it began. The calculation leaves out thermal and zero-point expansion.", "The crystal's relaxation began in space group C2/c with 4 atoms in the primitive cell, and ended within 0.03 Å of the higher symmetry of space group Cmce."]}, "run_times": {"this_property": ["HSE06 single point with band energies (4 atoms, 147 k-points, bands at 5 k-points): 6 s on 16 vCPUs (AMD EPYC).", "r²SCAN+rVV10 single point with independent-particle optics (4 atoms, 288 k-points, 144-point k-mesh for the optics, 27 bands, k·p interpolation between the k-points): 17 s on 4 vCPUs (AMD EPYC).", "r²SCAN+rVV10 single point with independent-particle optics (4 atoms, 288 k-points, 1 k-point for the optics, 8 empty bands): 5 s on 4 vCPUs (AMD EPYC).", "Together these used 3.1 vCPU-minutes."]}}